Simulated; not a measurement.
{"formula": "Ga2SiTe", "space_group": "I-42d", "property": "quasiparticle band gap", "method": {"name": "G₀W₀ from r²SCAN, without phonons or spin–orbit coupling, but for the values that name the coupling", "program": "dft", "known_error": "In our tests on 16 semiconductors with heavy atoms, none an oxide, G₀W₀ from r²SCAN missed the measured band gap by 0.2 eV on average without spin–orbit coupling, and by 0.13 with it."}, "notes": ["Those differ slightly, which adds to the error of any difference between the runs, and can by itself fail a check.", "For the gap with spin–orbit coupling, each band edge is moved as the coupling moves it in r²SCAN.", "The DFT code gives the quasiparticle levels, and our own scripts extrapolate them in plane waves and k-points and interpolate them onto a denser mesh of k-points.", "Coordinates of k are in the reciprocal axes of the conventional cell."], "structure": {"cell": {"a": 5.882, "c": 11.786}, "sites": [["Ga", "8d", 0.2003, 0.25, 0.125], ["Si", "4a", 0, 0, 0], ["Te", "4b", 0, 0, 0.5]], "relaxed_in": "r²SCAN+rVV10", "starting_structure": "a calculated one from the Alexandria database"}, "values": {"band_gap_eV": 1.57, "gap_type": "indirect", "valence_top_at": "Γ", "conduction_bottom_at": "near k = (0, 0, 0.91)", "least_direct_gap_eV": 1.68, "least_direct_gap_at": "near k = (0, 0, 0.09)", "numerical_error_eV": 0.07, "quasiparticle_weight_at_valence_top": 0.77, "quasiparticle_weight_at_conduction_bottom": 0.78, "gap_between_the_same_states_in_r²SCAN_eV": 1.09, "gap_between_the_same_states_with_bare_exchange_eV": 5.7, "band_gap_with_spin_orbit_eV": 1.43, "least_direct_gap_with_spin_orbit_eV": 1.54}, "ground_state": {"method": "r²SCAN+rVV10", "program": "dft", "energy_above_hull_meV_per_atom": 28, "band_gap_eV": 1.04, "band_gap_with_spin_orbit_eV": 0.9, "magnetic_order": "none"}, "notes_on_the_results": {"notes": ["G₀W₀ starts from r²SCAN without rVV10, whose gap on this structure is 1.09 eV.", "On 75 k-points, with the screening and the empty bands cut off at 100 eV, G₀W₀'s gap is an unconverged 1.38 eV. Extrapolating the mesh, from 32 and 75 points, changes that by +0.04 eV. Extrapolating the basis, by runs with harder PAW files and cutoffs of up to 260 eV on a coarser mesh, and by a remainder that is fitted to higher cutoffs in small cells, changes it by +0.15 eV. The numerical error is about ±0.07 eV, mostly from the basis."]}, "run_times": {"this_property": ["G₀W₀@r²SCAN quasiparticle energies with their ground state, 2 runs (8 atoms, 509 bands, 100 eV screening cutoff): 10 s (4 k-points) and 49 s (32 k-points) on 4 vCPUs.", "G₀W₀@r²SCAN quasiparticle energies with their ground state (8 atoms, 75 k-points, 509 bands, 100 eV screening cutoff): 22 s on 16 vCPUs (AMD EPYC).", "G₀W₀@r²SCAN quasiparticle energies with their ground state, 2 runs (8 atoms, 4 k-points): 2.2 min (560 bands, 105 eV screening cutoff) and 3.5 min (1,043 bands, 165 eV screening cutoff) on 4 vCPUs.", "G₀W₀@r²SCAN quasiparticle energies with their ground state (8 atoms, 4 k-points, 2,003 bands, 260 eV screening cutoff): 3.3 min on 16 vCPUs (AMD EPYC).", "r²SCAN+rVV10 single point with band energies, 2 runs (8 atoms, 75 k-points): 8 s (bands at 3 k-points) and 13 s (bands at 16 k-points) on 4 vCPUs (Intel Xeon 6975P-C).", "r²SCAN single point, 2 runs (8 atoms): 5 s (75 k-points) and 9 s (200 k-points) on 4 vCPUs (AMD EPYC).", "r²SCAN single point with band energies, 5 runs (8 atoms, 75 k-points): from 4 s (bands at 6 k-points) to 21 s (bands at 49 k-points) on 4 vCPUs, summing to 42 s.", "r²SCAN+SOC single point with band energies (8 atoms, 75 k-points, with a search for the band edges over many further k-points): 3 s on one H100 GPU.", "Together these used 90 vCPU-minutes and 3 s of an H100."]}}